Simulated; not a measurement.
{"formula": "Ba2CuO2I2", "space_group": "I4/mmm", "property": "magnetic ground state among collinear orders", "method": {"name": "r²SCAN+rVV10", "program": "dft", "known_error": "On insulators without a U in our tests, it told rightly whether a magnet has a net moment or is an antiferromagnet in 124 of 135, missed measured ordered moments by 0.4 μB on average, and gave an order to 9 of 22 that really have none. Its competing phases and elements may have used any of our builds. Put on one zero, their energies agreed within 0.13 meV per atom in nine of ten, but about one magnetic run in fifty ended in another state."}, "notes": ["The moments are spins alone, and a site's is that within a sphere whose radius is about 0.4 of its atom's shortest bond.", "The values with spin–orbit coupling rest on a further run, with no atom moved and the spins started along c. All the others leave it out.", "Without a U, the gap in r²SCAN+rVV10 of a compound with moments on an open d shell can be several times too narrow.", "With spin–orbit coupling a gap in r²SCAN+rVV10 is usually too narrow, so it needn't be nearer the real one than the gap without."], "caution": "Some of these results are doubtful; see the notes after them.", "values": {"magnetic_order": "antiferromagnetic", "kind_of_order_is_decided_in_this_method": true, "net_moment_μB_per_formula_unit": 0.0, "site_moments_μB": {"Cu": [0.49, -0.49]}, "with_spin_orbit": {"sizes_of_spin_moments_μB": {"Cu": 0.48}}, "without_it_on_the_same_k_points": {"sizes_of_spin_moments_μB": {"Cu": 0.49}}, "list_of_orders": [{"order": "the ground state's order (spins opposed in all of the Cu–Cu pairs at 4.14 Å)", "energy_meV_per_magnetic_atom": -59}, {"order": "parallel spins (0.1 μB on Cu)", "energy_meV_per_magnetic_atom": 0}, {"order": "spins opposed in half of the Cu–Cu pairs at 4.14 Å (0.2 μB on Cu)", "energy_meV_per_magnetic_atom": 5.0}]}, "structure": {"cell": {"a": 4.145, "c": 20.514}, "sites": [["Ba", "4e", 0, 0, 0.4124], ["Cu", "2a", 0, 0, 0], ["O", "4c", 0, 0.5, 0], ["I", "4e", 0, 0, 0.176]], "relaxed_in": "r²SCAN+rVV10", "starting_structure": "a calculated one from the Alexandria database"}, "ground_state": {"method": "r²SCAN+rVV10", "program": "dft", "energy_above_hull_meV_per_atom": 54}, "notes_on_the_results": {"notes": ["By their coarse meshes of k-points, the list's energies can be several meV off.", "Spins are opposed in all of the Cu–Cu pairs at 4.14 Å and in none at 5.86 Å. The spins form alternating (110) layers, 2.9 Å apart. The pairs that O bridges at over 140° are Cu–O–Cu at 4.14 Å (180°), all opposed.", "This is the lowest state found from seven collinear starts. The list's distances and energies, per Cu, are from rougher runs with fewer k-points, on the structure relaxed from parallel spins. With the two compared states relaxed and with the full k-points, this state lies 61 meV per Cu below the state without moments."]}}